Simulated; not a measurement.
{"pair": "H–Pb", "atomic_numbers": [1, 82], "series": ["Short-range repulsion between H and another atom", "Short-range repulsion between Pb and another atom"], "about": "The energy of two neutral atoms as they're pushed together, over that of the separate atoms in the same method. It sets how an ion scatters and slows in plasma etching, sputtering and implantation. Each value is that of the lowest electronic state found with the nuclei at rest. A real collision can be too fast to stay in that state, and can eject electrons, and in a solid the neighbours change the last few eV.", "method": "All-electron calculations in PySCF, spin-unrestricted, with scalar relativity (spin-free X2C), Gaussian nuclei, density fitting and no spin–orbit coupling. The basis is Dyall's uncontracted all-electron triple-zeta one, to which we added even-tempered diffuse functions, and d and f functions in its gaps. It has no counterpoise correction. Of the functionals, r²SCAN is the main one, and only ωB97M-V has a term for dispersion.", "search": "At each distance r²SCAN searched the spins and the numbers of filled σ, π, δ and φ orbitals, in the like double-zeta basis, with real orbitals and the symmetry C2v. It moved one electron at a time, tried the neighbouring distances' configurations and orbitals, and tried opposite spins on the two atoms. The other methods ranked up to twelve of its configurations within 2 eV of its lowest, in that basis. Its own lowest few and each of theirs were then run in the triple-zeta basis, where each method gives its lowest. They all start from r²SCAN's orbitals, so they can miss a state that it puts higher or lacks, as where Hartree–Fock would part the two spins further, or slide into another of the same symmetry. No solution's stability was tested, so one may be a saddle point, and too high. For each free atom, up to eight within 2 eV were run in every method. A d-block atom was also run from every high-spin filling of its s and d orbitals, and of their hybrids. Under about 100 eV, Hartree–Fock then made a like search of its own for the pair, and gives the lower of its two results. MP2 and CCSD(T) weren't run on that search's states.", "correlated_methods": "CCSD(T) is unrestricted MP2 in the triple-zeta basis, plus the difference between CCSD(T) and MP2 in the double-zeta one, without its highest empty orbitals. For the pair it's the lowest over the configurations that are lowest in r²SCAN, ωB97M-V or MP2. A run with an amplitude over 0.6 has broken down, and isn't counted, for the pair or for an atom. CCSD(T) also needs the same Hartree–Fock determinant in both bases. So under 100 eV it isn't given where a jump in the difference between their MP2 correlation energies suggests otherwise, as at about 0.2% of points. MP2 and CCSD(T) correlate the outer 21 of the 83 electrons, and are given only at distances where a gap still lies between those and the rest. In MP2 tests of four heavy pairs that freeze shallow shells, that raised the repulsion by up to 4% at 20 to 110 eV, and by up to 16% at a few eV.", "formulas": "ZBL, Kr–C and Molière aren't calculations of this pair. They're the general screened Coulomb formulas that simulators of sputtering and implantation use, with the last two on Firsov's screening length, as in SDTrimSP's manual (Mutzke et al., report IPP 2019-02).", "numerical_checks": "A sample of 89 pairs was searched again, about twice as widely. Atoms with open d shells are the hardest to search, and there is one such atom in 39 of those pairs, and two in 14. Of the sample's 1845 distances, the second search was over 0.05 eV lower at 5 (at worst by 0.08 eV, for Mg–La at 2.2 Å, or 4% of its energy of 2.11 eV), and the first at 4 (at worst by 0.12 eV, for Br–Zr at 2 Å, or 7.1% of its energy of -1.67 eV). At 24 test geometries of 12 pairs, a much finer grid, exact integrals on the same density, and dropping fewer nearly dependent functions each moved r²SCAN's repulsion by at most 0.004 eV, and at most 0.7%.", "lab_check": "This sort of pair hasn't been checked against measurements, which we have only for pairs of noble gases. Pairs of noble gases missed our check against 26 curves of 14 pairs, which were fitted to the scattering of fast beams between 1954 and 1974, and mostly come from one review (Leonas, Sov. Phys. Usp. 15, 266 (1973)). At the middles of those curves, from 0.4 to 78 eV, r²SCAN's closest approach is off by a mean 5.4% (the mark was 5%, the signed mean is +3.7% and the worst 13%), CCSD(T)'s by 5.4% and the ZBL formula's by 9.7%. In its changes between pairs, of a mean 0.61 Å, r²SCAN is off by 21% (the mark was a third), with the right sign in 219 of the 222 over 0.1 Å.", "doubts": ["All the methods lack spin–orbit coupling, which is strong in Pb. In rough tests of six pairs with W, Pt, Pb or Bi (smeared r²SCAN without spin, in the double-zeta basis), it raised the repulsion by 8 to 48% at 2 to 5 eV, and moved it by up to 5% near 35 eV, and by at most 0.6% over 200 eV. So the last few eV are probably too low, and the free atom's spin needn't be the real one's."], "free_atoms_in_r²SCAN": {"H": {"spin": 1, "highest_filled_level_eV": -8.03}, "Pb": {"spin": 2, "highest_filled_level_eV": -4.2}}, "energies_eV": [{"distance_Å": 0.07, "r²SCAN": 8794.4, "LDA": 8794.2, "PBE0": 8794.0, "ωB97M-V": 8794.0, "Hartree–Fock": 8794.0, "MP2": 8793.2, "CCSD(T)": 8793.3, "ZBL": 9772.6, "Kr–C": 9272.9, "Molière": 8841.2}, {"distance_Å": 0.1, "r²SCAN": 5002.4, "LDA": 5001.9, "PBE0": 5002.0, "ωB97M-V": 5002.0, "Hartree–Fock": 5002.0, "MP2": 5001.1, "CCSD(T)": 5001.2, "ZBL": 5672.4, "Kr–C": 5268.0, "Molière": 5039.0}, {"distance_Å": 0.125, "r²SCAN": 3410.5, "LDA": 3409.9, "PBE0": 3410.0, "ωB97M-V": 3410.0, "Hartree–Fock": 3410.0, "MP2": 3409.1, "CCSD(T)": 3409.2, "ZBL": 3928.4, "Kr–C": 3596.9, "Molière": 3446.7}, {"distance_Å": 0.15, "r²SCAN": 2428.7, "LDA": 2428.5, "PBE0": 2428.4, "ωB97M-V": 2428.4, "Hartree–Fock": 2428.3, "MP2": 2427.3, "CCSD(T)": 2427.4, "ZBL": 2856.1, "Kr–C": 2586.7, "Molière": 2484.2}, {"distance_Å": 0.2, "r²SCAN": 1353.3, "LDA": 1353.5, "PBE0": 1353.3, "ωB97M-V": 1353.2, "Hartree–Fock": 1353.0, "MP2": 1352.0, "CCSD(T)": 1352.1, "ZBL": 1658.5, "Kr–C": 1480.6, "Molière": 1436.4}, {"distance_Å": 0.25, "r²SCAN": 837.6, "LDA": 837.6, "PBE0": 837.7, "ωB97M-V": 837.6, "Hartree–Fock": 837.7, "MP2": 836.7, "CCSD(T)": 836.8, "ZBL": 1045.0, "Kr–C": 924.9, "Molière": 915.7}, {"distance_Å": 0.3, "r²SCAN": 557.6, "LDA": 557.3, "PBE0": 557.7, "ωB97M-V": 557.7, "Hartree–Fock": 558.1, "MP2": 557.1, "CCSD(T)": 557.2, "ZBL": 695.4, "Kr–C": 611.3, "Molière": 623.3}, {"distance_Å": 0.35, "r²SCAN": 387.0, "LDA": 386.6, "PBE0": 387.1, "ωB97M-V": 387.1, "Hartree–Fock": 387.7, "MP2": 386.8, "CCSD(T)": 386.8, "ZBL": 481.6, "Kr–C": 420.5, "Molière": 444.1}, {"distance_Å": 0.4, "r²SCAN": 275.2, "LDA": 274.9, "PBE0": 275.3, "ωB97M-V": 275.3, "Hartree–Fock": 276.0, "MP2": 275.2, "CCSD(T)": 275.2, "ZBL": 344.2, "Kr–C": 298.1, "Molière": 327.0}, {"distance_Å": 0.45, "r²SCAN": 199.4, "LDA": 199.1, "PBE0": 199.5, "ωB97M-V": 199.5, "Hartree–Fock": 200.1, "MP2": 199.3, "CCSD(T)": 199.4, "ZBL": 252.3, "Kr–C": 216.5, "Molière": 246.6}, {"distance_Å": 0.5, "r²SCAN": 146.9, "LDA": 146.7, "PBE0": 147.1, "ωB97M-V": 147.0, "Hartree–Fock": 147.6, "MP2": 146.8, "CCSD(T)": 146.9, "ZBL": 188.9, "Kr–C": 160.4, "Molière": 189.3}, {"distance_Å": 0.6, "r²SCAN": 83.49, "LDA": 83.21, "PBE0": 83.62, "ωB97M-V": 83.61, "Hartree–Fock": 84.23, "MP2": 83.37, "CCSD(T)": 83.41, "ZBL": 111.2, "Kr–C": 92.43, "Molière": 115.9}, {"distance_Å": 0.7, "r²SCAN": 49.76, "LDA": 49.44, "PBE0": 49.92, "ωB97M-V": 49.92, "Hartree–Fock": 50.59, "MP2": 49.66, "CCSD(T)": 49.72, "ZBL": 68.97, "Kr–C": 56.02, "Molière": 73.37}, {"distance_Å": 0.8, "r²SCAN": 30.53, "LDA": 30.11, "PBE0": 30.72, "ωB97M-V": 30.69, "Hartree–Fock": 31.42, "MP2": 30.48, "CCSD(T)": 30.52, "ZBL": 44.43, "Kr–C": 35.29, "Molière": 47.56}, {"distance_Å": 0.9, "r²SCAN": 18.83, "LDA": 18.14, "PBE0": 18.86, "ωB97M-V": 18.71, "Hartree–Fock": 19.8, "MP2": 18.75, "CCSD(T)": 18.68, "ZBL": 29.47, "Kr–C": 22.9, "Molière": 31.35}, {"distance_Å": 1.0, "r²SCAN": 11.15, "LDA": 10.51, "PBE0": 11.2, "ωB97M-V": 11.04, "Hartree–Fock": 12.41, "MP2": 11.1, "CCSD(T)": 11.02, "ZBL": 20.02, "Kr–C": 15.2, "Molière": 20.93}, {"distance_Å": 1.1, "r²SCAN": 6.138, "LDA": 5.549, "PBE0": 6.188, "ωB97M-V": 6.037, "Hartree–Fock": 7.323, "MP2": 6.116, "CCSD(T)": 6.014, "ZBL": 13.86, "Kr–C": 10.28, "Molière": 14.12}, {"distance_Å": 1.2, "r²SCAN": 2.846, "LDA": 2.301, "PBE0": 2.897, "ωB97M-V": 2.748, "Hartree–Fock": 3.96, "MP2": 2.857, "CCSD(T)": 2.73, "ZBL": 9.764, "Kr–C": 7.046, "Molière": 9.603}, {"distance_Å": 1.3, "r²SCAN": 0.691, "LDA": 0.18, "PBE0": 0.742, "ωB97M-V": 0.598, "Hartree–Fock": 1.749, "MP2": 0.737, "CCSD(T)": 0.586, "ZBL": 6.978, "Kr–C": 4.884, "Molière": 6.577}, {"distance_Å": 1.4, "r²SCAN": -0.701, "LDA": -1.186, "PBE0": -0.65, "ωB97M-V": -0.786, "Hartree–Fock": 0.319, "MP2": -0.619, "CCSD(T)": -0.791, "ZBL": 5.054, "Kr–C": 3.416, "Molière": 4.532}, {"distance_Å": 1.5, "r²SCAN": -1.576, "LDA": -2.042, "PBE0": -1.524, "ωB97M-V": -1.65, "Hartree–Fock": -0.578, "MP2": -1.459, "CCSD(T)": -1.649, "ZBL": 3.705, "Kr–C": 2.406, "Molière": 3.139}], "closest_approach": {"about": "The turning point of a head-on collision with that energy in the centre-of-mass frame, by interpolating each method's energies.", "values": [{"energy_eV": 1, "distance_Å": {"r²SCAN": 1.283, "LDA": 1.256, "PBE0": 1.285, "ωB97M-V": 1.278, "Hartree–Fock": 1.347, "MP2": 1.285, "CCSD(T)": 1.277, "ZBL": 1.966, "Kr–C": 1.758, "Molière": 1.819}, "formulas'_errors_in_%_of_r²SCAN's_distance": {"ZBL": 53.3, "Kr–C": 37.0, "Molière": 41.8}, "of_the_methods_but_Hartree–Fock": {"spread_in_%_of_r²SCAN's_distance": 2.3, "against_ZBL": "all stop the atoms closer together"}}, {"energy_eV": 3, "distance_Å": {"r²SCAN": 1.194, "LDA": 1.175, "PBE0": 1.196, "ωB97M-V": 1.191, "Hartree–Fock": 1.238, "MP2": 1.195, "CCSD(T)": 1.19, "ZBL": 1.57, "Kr–C": 1.437, "Molière": 1.512}, "formulas'_errors_in_%_of_r²SCAN's_distance": {"ZBL": 31.5, "Kr–C": 20.3, "Molière": 26.6}, "of_the_methods_but_Hartree–Fock": {"spread_in_%_of_r²SCAN's_distance": 1.8, "against_ZBL": "all stop the atoms closer together"}}, {"energy_eV": 10, "distance_Å": {"r²SCAN": 1.02, "LDA": 1.009, "PBE0": 1.02, "ωB97M-V": 1.018, "Hartree–Fock": 1.043, "MP2": 1.019, "CCSD(T)": 1.017, "ZBL": 1.193, "Kr–C": 1.107, "Molière": 1.189}, "formulas'_errors_in_%_of_r²SCAN's_distance": {"ZBL": 17.0, "Kr–C": 8.6, "Molière": 16.7}, "of_the_methods_but_Hartree–Fock": {"spread_in_%_of_r²SCAN's_distance": 1.2, "against_ZBL": "all stop the atoms closer together"}}, {"energy_eV": 30, "distance_Å": {"r²SCAN": 0.804, "LDA": 0.801, "PBE0": 0.805, "ωB97M-V": 0.805, "Hartree–Fock": 0.81, "MP2": 0.803, "CCSD(T)": 0.804, "ZBL": 0.896, "Kr–C": 0.837, "Molière": 0.911}, "formulas'_errors_in_%_of_r²SCAN's_distance": {"ZBL": 11.4, "Kr–C": 4.1, "Molière": 13.3}, "of_the_methods_but_Hartree–Fock": {"spread_in_%_of_r²SCAN's_distance": 0.5, "against_ZBL": "all stop the atoms closer together"}}, {"energy_eV": 100, "distance_Å": {"r²SCAN": 0.567, "LDA": 0.566, "PBE0": 0.567, "ωB97M-V": 0.567, "Hartree–Fock": 0.568, "MP2": 0.567, "CCSD(T)": 0.567, "ZBL": 0.622, "Kr–C": 0.585, "Molière": 0.632}, "formulas'_errors_in_%_of_r²SCAN's_distance": {"ZBL": 9.6, "Kr–C": 3.2, "Molière": 11.4}, "of_the_methods_but_Hartree–Fock": {"spread_in_%_of_r²SCAN's_distance": 0.1, "against_ZBL": "all stop the atoms closer together"}}, {"energy_eV": 300, "distance_Å": {"r²SCAN": 0.387, "LDA": 0.3869, "PBE0": 0.3871, "ωB97M-V": 0.3871, "Hartree–Fock": 0.3874, "MP2": 0.387, "CCSD(T)": 0.387, "ZBL": 0.4217, "Kr–C": 0.3991, "Molière": 0.4149}, "formulas'_errors_in_%_of_r²SCAN's_distance": {"ZBL": 9.0, "Kr–C": 3.1, "Molière": 7.2}, "of_the_methods_but_Hartree–Fock": {"spread_in_%_of_r²SCAN's_distance": 0.1, "against_ZBL": "all stop the atoms closer together"}}, {"energy_eV": 1000, "distance_Å": {"r²SCAN": 0.2305, "LDA": 0.2305, "PBE0": 0.2305, "ωB97M-V": 0.2305, "Hartree–Fock": 0.2305, "MP2": 0.2304, "CCSD(T)": 0.2304, "ZBL": 0.2551, "Kr–C": 0.2412, "Molière": 0.2395}, "formulas'_errors_in_%_of_r²SCAN's_distance": {"ZBL": 10.7, "Kr–C": 4.6, "Molière": 3.9}, "of_the_methods_but_Hartree–Fock": {"spread_in_%_of_r²SCAN's_distance": 0.1, "against_ZBL": "all stop the atoms closer together"}}, {"energy_eV": 3000, "distance_Å": {"r²SCAN": 0.1341, "LDA": 0.1341, "PBE0": 0.1341, "ωB97M-V": 0.1341, "Hartree–Fock": 0.1341, "MP2": 0.1341, "CCSD(T)": 0.1341, "ZBL": 0.1459, "Kr–C": 0.1384, "Molière": 0.1352}, "formulas'_errors_in_%_of_r²SCAN's_distance": {"ZBL": 8.8, "Kr–C": 3.1, "Molière": 0.8}, "of_the_methods_but_Hartree–Fock": {"spread_in_%_of_r²SCAN's_distance": 0.0, "against_ZBL": "all stop the atoms closer together"}}]}, "momentum_transfer_cross_section": {"about": "The classical scattering integral of 1 − cos θ over the impact area, at that energy in the centre-of-mass frame, by our own quadrature. A calculated curve counts only where it's positive, so the pair's attraction is left out. The nuclear stopping is the energy that the moving atom loses to one at rest, integrated over the impact area, and so is that area times half its loss in a head-on collision. It's for the elements' mean masses, and leaves out electronic stopping.", "values": [{"energy_eV": 100, "area_Å²": {"r²SCAN": 1.3, "LDA": 1.29, "PBE0": 1.3, "ωB97M-V": 1.3, "Hartree–Fock": 1.3, "MP2": 1.29, "CCSD(T)": 1.29, "ZBL": 1.55, "Kr–C": 1.37, "Molière": 1.62}, "formulas'_errors_in_%_of_r²SCAN's_area": {"ZBL": 19.7, "Kr–C": 5.5, "Molière": 24.8}, "nuclear_stopping": {"H on Pb": {"energy_in_the_laboratory_eV": 100, "eV_Å²": {"r²SCAN": 1.25, "ZBL": 1.5}}, "Pb on H": {"energy_in_the_laboratory_eV": 20656, "eV_Å²": {"r²SCAN": 258.0, "ZBL": 308.0}}}}, {"energy_eV": 300, "area_Å²": {"r²SCAN": 0.634, "LDA": 0.634, "PBE0": 0.634, "ωB97M-V": 0.634, "Hartree–Fock": 0.635, "MP2": 0.634, "CCSD(T)": 0.634, "ZBL": 0.75, "Kr–C": 0.669, "Molière": 0.754}, "formulas'_errors_in_%_of_r²SCAN's_area": {"ZBL": 18.2, "Kr–C": 5.5, "Molière": 19.0}, "nuclear_stopping": {"H on Pb": {"energy_in_the_laboratory_eV": 301, "eV_Å²": {"r²SCAN": 1.84, "ZBL": 2.18}}, "Pb on H": {"energy_in_the_laboratory_eV": 61967, "eV_Å²": {"r²SCAN": 379.0, "ZBL": 448.0}}}}, {"energy_eV": 1000, "area_Å²": {"r²SCAN": 0.246, "LDA": 0.246, "PBE0": 0.246, "ωB97M-V": 0.246, "Hartree–Fock": 0.246, "MP2": 0.246, "CCSD(T)": 0.246, "ZBL": 0.296, "Kr–C": 0.265, "Molière": 0.273}, "formulas'_errors_in_%_of_r²SCAN's_area": {"ZBL": 20.4, "Kr–C": 7.8, "Molière": 11.0}, "nuclear_stopping": {"H on Pb": {"energy_in_the_laboratory_eV": 1005, "eV_Å²": {"r²SCAN": 2.38, "ZBL": 2.87}}, "Pb on H": {"energy_in_the_laboratory_eV": 206556, "eV_Å²": {"r²SCAN": 490.0, "ZBL": 590.0}}}}, {"energy_eV": 3000, "area_Å²": {"r²SCAN": 0.0897, "LDA": 0.0897, "PBE0": 0.0897, "ωB97M-V": 0.0897, "Hartree–Fock": 0.0896, "MP2": 0.0896, "CCSD(T)": 0.0896, "ZBL": 0.108, "Kr–C": 0.0968, "Molière": 0.0942}, "formulas'_errors_in_%_of_r²SCAN's_area": {"ZBL": 20.7, "Kr–C": 8.0, "Molière": 5.1}, "nuclear_stopping": {"H on Pb": {"energy_in_the_laboratory_eV": 3015, "eV_Å²": {"r²SCAN": 2.6, "ZBL": 3.14}}, "Pb on H": {"energy_in_the_laboratory_eV": 619667, "eV_Å²": {"r²SCAN": 535.0, "ZBL": 646.0}}}}]}, "electronic_states": {"about": "In r²SCAN. The screening is the energy as a share of the bare nuclei's repulsion. The spin is the excess of electrons with one spin over those with the other, or 2S. Where S² is well over S(S + 1), the determinant mixes several spin states, and its spin needn't be the true ground state's. Other methods' spins are given where their lowest configuration's differs. A dipole is positive if the second atom's end is. The next configuration's energy is over the lowest's, and is given only where one that was run lies within 1 eV. It has to differ in its numbers of σ, π, δ or φ electrons, or of doubly filled orbitals.", "values": [{"distance_Å": 0.07, "screening": 0.521, "electrons": "29 σ, 34 π, 16 δ, 4 φ", "spin": 3, "S²": 3.75, "highest_filled_level_eV": -5.49, "dipole_D": 0.01, "starts_tried": 10}, {"distance_Å": 0.1, "screening": 0.424, "electrons": "29 σ, 34 π, 16 δ, 4 φ", "spin": 3, "S²": 3.75, "highest_filled_level_eV": -5.49, "dipole_D": 0.02, "starts_tried": 11}, {"distance_Å": 0.125, "screening": 0.361, "electrons": "29 σ, 34 π, 16 δ, 4 φ", "spin": 3, "S²": 3.75, "highest_filled_level_eV": -5.47, "dipole_D": 0.04, "starts_tried": 11}, {"distance_Å": 0.15, "screening": 0.309, "electrons": "29 σ, 34 π, 16 δ, 4 φ", "spin": 3, "S²": 3.75, "highest_filled_level_eV": -5.45, "dipole_D": 0.04, "starts_tried": 11}, {"distance_Å": 0.2, "screening": 0.229, "electrons": "29 σ, 34 π, 16 δ, 4 φ", "spin": 3, "S²": 3.75, "highest_filled_level_eV": -5.44, "dipole_D": 0.03, "starts_tried": 11}, {"distance_Å": 0.25, "screening": 0.177, "electrons": "29 σ, 34 π, 16 δ, 4 φ", "spin": 3, "S²": 3.75, "highest_filled_level_eV": -5.42, "dipole_D": 0.0, "starts_tried": 11}, {"distance_Å": 0.3, "screening": 0.142, "electrons": "29 σ, 34 π, 16 δ, 4 φ", "spin": 3, "S²": 3.75, "highest_filled_level_eV": -5.38, "dipole_D": -0.02, "starts_tried": 11}, {"distance_Å": 0.35, "screening": 0.115, "electrons": "29 σ, 34 π, 16 δ, 4 φ", "spin": 3, "S²": 3.75, "highest_filled_level_eV": -5.34, "dipole_D": -0.02, "starts_tried": 11}, {"distance_Å": 0.4, "screening": 0.0932, "electrons": "29 σ, 34 π, 16 δ, 4 φ", "spin": 3, "S²": 3.75, "highest_filled_level_eV": -5.31, "dipole_D": -0.01, "next_configuration_eV": 0.94, "starts_tried": 11}, {"distance_Å": 0.45, "screening": 0.076, "electrons": "29 σ, 34 π, 16 δ, 4 φ", "spin": 3, "S²": 3.75, "highest_filled_level_eV": -5.3, "dipole_D": -0.02, "next_configuration_eV": 0.91, "starts_tried": 11}, {"distance_Å": 0.5, "screening": 0.0622, "electrons": "29 σ, 34 π, 16 δ, 4 φ", "spin": 3, "S²": 3.75, "highest_filled_level_eV": -5.28, "dipole_D": -0.05, "next_configuration_eV": 0.89, "starts_tried": 11}, {"distance_Å": 0.6, "screening": 0.0424, "electrons": "29 σ, 34 π, 16 δ, 4 φ", "spin": 3, "S²": 3.75, "highest_filled_level_eV": -5.23, "dipole_D": -0.18, "next_configuration_eV": 0.82, "starts_tried": 11}, {"distance_Å": 0.7, "screening": 0.0295, "electrons": "29 σ, 34 π, 16 δ, 4 φ", "spin": 3, "S²": 3.75, "highest_filled_level_eV": -5.14, "dipole_D": -0.34, "next_configuration_eV": 0.62, "starts_tried": 10}, {"distance_Å": 0.8, "screening": 0.0207, "electrons": "29 σ, 34 π, 16 δ, 4 φ", "spin": 3, "S²": 3.75, "highest_filled_level_eV": -5.03, "dipole_D": -0.47, "spin_in_other_methods": {"LDA": 1, "ωB97M-V": 1}, "next_configuration_eV": 0.3, "starts_tried": 10}, {"distance_Å": 0.9, "screening": 0.0144, "electrons": "30 σ, 33 π, 16 δ, 4 φ", "spin": 1, "S²": 0.75, "highest_filled_level_eV": -4.6, "dipole_D": -1.47, "spin_in_other_methods": {"Hartree–Fock": 3}, "next_configuration_eV": 0.09, "starts_tried": 9}, {"distance_Å": 1.0, "screening": 0.00944, "electrons": "30 σ, 33 π, 16 δ, 4 φ", "spin": 1, "S²": 0.75, "highest_filled_level_eV": -4.46, "dipole_D": -1.48, "next_configuration_eV": 0.5, "starts_tried": 9}, {"distance_Å": 1.1, "screening": 0.00572, "electrons": "30 σ, 33 π, 16 δ, 4 φ", "spin": 1, "S²": 0.75, "highest_filled_level_eV": -4.35, "dipole_D": -1.35, "next_configuration_eV": 0.88, "starts_tried": 9}, {"distance_Å": 1.2, "screening": 0.00289, "electrons": "30 σ, 33 π, 16 δ, 4 φ", "spin": 1, "S²": 0.75, "highest_filled_level_eV": -4.26, "dipole_D": -1.12, "starts_tried": 9}, {"distance_Å": 1.3, "screening": 0.000761, "electrons": "30 σ, 33 π, 16 δ, 4 φ", "spin": 1, "S²": 0.75, "highest_filled_level_eV": -4.2, "dipole_D": -0.83, "starts_tried": 9}, {"distance_Å": 1.4, "screening": -0.000832, "electrons": "30 σ, 33 π, 16 δ, 4 φ", "spin": 1, "S²": 0.75, "highest_filled_level_eV": -4.16, "dipole_D": -0.51, "starts_tried": 9}, {"distance_Å": 1.5, "screening": -0.002, "electrons": "30 σ, 33 π, 16 δ, 4 φ", "spin": 1, "S²": 0.75, "highest_filled_level_eV": -4.14, "dipole_D": -0.17, "starts_tried": 8}]}, "convergence_with_the_basis": [{"distance_Å": 0.125, "r²SCAN_eV": {"double_zeta": 3412.2, "triple_zeta": 3410.5, "quadruple_zeta": 3410.1}, "triple_over_quadruple_in_%": 0.0}, {"distance_Å": 0.4, "r²SCAN_eV": {"double_zeta": 275.9, "triple_zeta": 275.2, "quadruple_zeta": 274.9}, "triple_over_quadruple_in_%": 0.1}, {"distance_Å": 0.8, "r²SCAN_eV": {"double_zeta": 30.93, "triple_zeta": 30.53, "quadruple_zeta": 30.43}, "triple_over_quadruple_in_%": 0.3}, {"distance_Å": 1.2, "r²SCAN_eV": {"double_zeta": 2.924, "triple_zeta": 2.846, "quadruple_zeta": 2.833}, "triple_over_quadruple_in_%": 0.5}], "against_VASP": {"about": "How close VASP's PAW files can come. These are other runs than those above: r²SCAN without spin and with Fermi smearing of 0.3 eV, for the pair and its atoms, so that both codes treat spin and occupations alike. The values are free energies. VASP had its PBE-made files, a cubic box of 11 Å and the stated cutoff. Its error is against PySCF with all electrons, and includes those of its frozen cores, its overlapping spheres, its cutoff and its box, and that of PySCF's basis. The box's reached 3.5% in tests with Cs, at 3 eV. VASP's error is given as a percentage only where the all-electron repulsion is over 3 eV. A null is a run that didn't converge or finish, as VASP's may not where its spheres overlap far.", "values": [{"distance_Å": 0.45, "all_electrons_eV": 199.1, "VASP_eV": {"H and Pb at 400 eV": 67.71, "H and Pb_d at 400 eV": 171.5, "H_h_GW and Pb_sv_GW at 900 eV": 215.2}, "error_in_%": {"H and Pb at 400 eV": -66.0, "H and Pb_d at 400 eV": -13.9, "H_h_GW and Pb_sv_GW at 900 eV": 8.1}}, {"distance_Å": 0.5, "all_electrons_eV": 146.6, "VASP_eV": {"H and Pb at 400 eV": 55.99, "H and Pb_d at 400 eV": 134.6, "H_h_GW and Pb_sv_GW at 900 eV": 163.6}, "error_in_%": {"H and Pb at 400 eV": -61.8, "H and Pb_d at 400 eV": -8.2, "H_h_GW and Pb_sv_GW at 900 eV": 11.6}}, {"distance_Å": 0.6, "all_electrons_eV": 83.13, "VASP_eV": {"H and Pb at 400 eV": 38.93, "H and Pb_d at 400 eV": 83.17, "H_h_GW and Pb_sv_GW at 900 eV": 94.91}, "error_in_%": {"H and Pb at 400 eV": -53.2, "H and Pb_d at 400 eV": 0.1, "H_h_GW and Pb_sv_GW at 900 eV": 14.2}}, {"distance_Å": 0.7, "all_electrons_eV": 49.27, "VASP_eV": {"H and Pb at 400 eV": 27.23, "H and Pb_d at 400 eV": 50.86, "H_h_GW and Pb_sv_GW at 900 eV": 55.1}, "error_in_%": {"H and Pb at 400 eV": -44.7, "H and Pb_d at 400 eV": 3.2, "H_h_GW and Pb_sv_GW at 900 eV": 11.8}}, {"distance_Å": 0.8, "all_electrons_eV": 29.78, "VASP_eV": {"H and Pb at 400 eV": 18.78, "H and Pb_d at 400 eV": 30.49, "H_h_GW and Pb_sv_GW at 900 eV": 32.09}, "error_in_%": {"H and Pb at 400 eV": -36.9, "H and Pb_d at 400 eV": 2.4, "H_h_GW and Pb_sv_GW at 900 eV": 7.7}}, {"distance_Å": 0.9, "all_electrons_eV": 17.82, "VASP_eV": {"H and Pb at 400 eV": 12.48, "H and Pb_d at 400 eV": 17.77, "H_h_GW and Pb_sv_GW at 900 eV": 18.6}, "error_in_%": {"H and Pb at 400 eV": -29.9, "H and Pb_d at 400 eV": -0.3, "H_h_GW and Pb_sv_GW at 900 eV": 4.4}}, {"distance_Å": 1.0, "all_electrons_eV": 10.16, "VASP_eV": {"H and Pb at 400 eV": 7.743, "H and Pb_d at 400 eV": 9.869, "H_h_GW and Pb_sv_GW at 900 eV": 10.4}, "error_in_%": {"H and Pb at 400 eV": -23.8, "H and Pb_d at 400 eV": -2.8, "H_h_GW and Pb_sv_GW at 900 eV": 2.4}}, {"distance_Å": 1.1, "all_electrons_eV": 5.145, "VASP_eV": {"H and Pb at 400 eV": 4.197, "H and Pb_d at 400 eV": 4.913, "H_h_GW and Pb_sv_GW at 900 eV": 5.224}, "error_in_%": {"H and Pb at 400 eV": -18.4, "H and Pb_d at 400 eV": -4.5, "H_h_GW and Pb_sv_GW at 900 eV": 1.5}}, {"distance_Å": 1.2, "all_electrons_eV": 1.852, "VASP_eV": {"H and Pb at 400 eV": 1.599, "H and Pb_d at 400 eV": 1.745, "H_h_GW and Pb_sv_GW at 900 eV": 1.896}}, {"distance_Å": 1.3, "all_electrons_eV": -0.305, "VASP_eV": {"H and Pb at 400 eV": -0.254, "H and Pb_d at 400 eV": -0.322, "H_h_GW and Pb_sv_GW at 900 eV": -0.267}}, {"distance_Å": 1.4, "all_electrons_eV": -1.698, "VASP_eV": {"H and Pb at 400 eV": -1.538, "H and Pb_d at 400 eV": -1.676, "H_h_GW and Pb_sv_GW at 900 eV": -1.665}}, {"distance_Å": 1.5, "all_electrons_eV": -2.573, "VASP_eV": {"H and Pb at 400 eV": -2.4, "H and Pb_d at 400 eV": -2.543, "H_h_GW and Pb_sv_GW at 900 eV": -2.545}}, {"distance_Å": 1.6, "all_electrons_eV": -3.094, "VASP_eV": {"H and Pb at 400 eV": -2.948, "H and Pb_d at 400 eV": -3.068, "H_h_GW and Pb_sv_GW at 900 eV": -3.072}}]}, "run_times": ["a free atom's levels in PySCF, in r²SCAN and then Hartree–Fock, to choose its frozen core, 2 runs (1 atoms): 2 to 9 s each on 16 vCPUs (AMD EPYC).", "all-electron runs of a free atom in PySCF: a search of its configurations in r²SCAN, and then LDA, PBE0, ωB97M-V, Hartree–Fock, MP2 and CCSD(T), 2 runs (1 atoms): 9 to 93 s each on 16 vCPUs (AMD EPYC).", "all-electron runs of the pair at each distance in PySCF: a search of its configurations in r²SCAN, and then LDA, PBE0, ωB97M-V, Hartree–Fock, MP2 and CCSD(T) (2 atoms): 907 s on 32 vCPUs (AMD EPYC).", "a search of the pair's configurations, in all-electron Hartree–Fock in PySCF (2 atoms): 610 s on 16 vCPUs (AMD EPYC).", "all-electron r²SCAN single points without spin in PySCF, of the pair and its atoms (2 atoms): 75 s on 16 vCPUs (AMD EPYC)."]}